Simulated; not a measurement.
{"formula": "ZnGa4Al2", "space_group": "P2_1/m", "property": "relaxed structure and formation energy", "method": {"name": "r²SCAN", "program": "dft", "known_error": "On alloys and other crystals with few anions or none in our tests, it missed measured formation enthalpies by 0.05 eV per atom and volumes by 1.5% on average. Its competing phases and elements may have used any of our builds. Put on one zero, their energies agreed within 0.13 meV per atom in nine of ten, but about one magnetic run in fifty ended in another state."}, "notes": ["The hull is built from a list of measured and predicted phases of these elements, in the same method. Most of those were relaxed by a learned potential and then loosely by DFT, which in a few left the potential's cell as it was.", "The states at the Fermi level are averaged over about 0.1 eV.", "A label such as Ga1 counts that element's sites, in the structure's order.", "The formation energy is relative to hcp Zn, α-Ga and fcc Al.", "Our list of phases has no other structure of this formula, so none was compared."], "caution": "Some of these results are doubtful; see the notes after them.", "structure": {"cell": {"a": 6.456, "b": 5.085, "c": 7.706, "beta": 103.6}, "sites": [["Zn", "2e", 0.1673, 0.25, 0.1941], ["Ga", "2e", 0.1062, 0.25, 0.8578], ["Ga", "2e", 0.1261, 0.25, 0.5083], ["Ga", "4f", 0.4441, -0.0028, 0.7449], ["Al", "2e", 0.7466, 0.25, 0.5946], ["Al", "2e", 0.7474, 0.25, 0.0041]], "relaxed_in": "r²SCAN", "before_relaxation": {"source": "a calculated one from the Alexandria database", "space_group": "P2_1/m", "cell": {"a": 6.357, "b": 5.149, "c": 8.192, "beta": 109.03}, "sites": [["Zn", "2e", 0.1933, 0.25, 0.1855], ["Ga", "2e", 0.0463, 0.25, 0.8208], ["Ga", "2e", 0.0797, 0.25, 0.4687], ["Ga", "4f", 0.4137, 0.0001, 0.7647], ["Al", "2e", 0.6388, 0.25, 0.5532], ["Al", "2e", 0.762, 0.25, 0.0106]]}}, "values": {"formation_energy_eV_per_atom": 0.121, "energy_above_hull_meV_per_atom": 121, "cohesive_energy_eV_per_atom": 2.74, "band_gap_eV": 0.0, "states_at_fermi_level_per_eV_per_atom": 0.35, "unenhanced_sommerfeld_coefficient_mJ_per_K2_per_mol_of_atoms": 0.82, "density_g_per_cm3": 5.38, "volume_Å3_per_atom": 17.56, "magnetic_order": "none", "dimensions_of_bonding": 3, "is_polar": false, "nearest_neighbours_Å": {"Zn–Ga": 2.5, "Ga–Ga": 2.51, "Ga–Al": 2.69, "Zn–Al": 2.76}, "neighbours": {"Zn": "6 Ga at 2.50 to 3.07 Å and 5 Al (1 at 2.76, 2 at 3.00 and 2 at 3.08 Å)", "Ga1": "3 Zn (1 at 2.53 and 2 at 3.07 Å), 4 Al (1 at 2.70, 1 at 2.80 and 2 at 2.83 Å) and 3 Ga (1 at 2.73 and 2 at 2.84 Å)", "Ga2": "1 Zn at 2.50 Å, 3 Al (1 at 2.69 and 2 at 2.84 Å) and 5 Ga (3 at 2.73 and 2 at 3.01 Å)", "Ga3": "4 Ga at 2.51 to 2.84 Å, 1 Zn at 2.75 Å and 4 Al at 2.76 to 2.90 Å", "Al1": "8 Ga at 2.69 to 2.90 Å, 2 Zn at 3.00 Å and 1 Al at 3.15 Å", "Al2": "3 Zn (1 at 2.76 and 2 at 3.08 Å), 7 Ga at 2.76 to 2.83 Å and 1 Al at 3.15 Å"}, "lowest_mixture_of_other_formulas": [{"formula": "Ga", "share_of_atoms": 0.571}, {"formula": "Al", "share_of_atoms": 0.286}, {"formula": "Zn", "share_of_atoms": 0.143}], "energy_above_that_mixture_meV_per_atom": 121}, "notes_on_the_results": {"notes": ["DFT reaches this structure both by itself and after a learned potential has taken the relaxation's first steps. No distortion of lower symmetry was looked for, except any that an order of spins or orbitals brings, so the crystal may be unstable against one.", "The crystal's relaxation moved far from the starting structure.", "No lower state came from starting with parallel or opposed spins."]}, "run_times": {"relaxation_and_ground_state": ["The learned potential PET-MAD, first guess at the structure, which DFT may not use (14 atoms): 13 s on 4 vCPUs (Intel Xeon).", "r²SCAN single point, 3 runs (14 atoms): from 14 s (144 k-points, light settings) to 23 s (36 k-points, spin-polarised) on 4 vCPUs (Intel Xeon), summing to 59 s.", "r²SCAN single point, 8 runs: from 9 s to 18 s (both of those: 14 atoms, 144 k-points, spin-polarised, light settings) on 16 vCPUs, summing to 1.8 min.", "r²SCAN relaxation, 3 runs (14 atoms): from 14 s (72 k-points, 7 steps) to 27 s (360 k-points, 6 steps) on 16 vCPUs (AMD EPYC), summing to 68 s.", "r²SCAN single point with band energies (14 atoms, 200 k-points, bands at 272 k-points): 15 s on 16 vCPUs (AMD EPYC).", "Together these used 55 vCPU-minutes."]}}